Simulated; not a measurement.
{"fragment": "CH2CH2OH", "formula": "C2H5O", "covered_by": "I*, 6 in the cell, or 5.3 a nm²", "face": "Mo(110)", "about": "Part of a network of reactions for the thermal atomic layer deposition of Mo on itself. The slab was cut from the crystal at rev-vdW-DF2's lattice (a = 3.149 Å), and is 6.7 Å thick, with its lowest 50% of atoms held. In rev-vdW-DF2's tests of this slab with Cl, CO and an adatom, a finer k-mesh than the energies' moved an energy of adsorption by up to 0.03 eV (1.5%), a wider cell (where the site was the same) by 0.02 eV (0.8%), and more held layers by 0.02 eV (0.9%), where the percentages are of those energies' mean size. ", "method": "Plane-wave PAW DFT in our DFT code. rev-vdW-DF2 made the structures and vibrations, from starts that learned potentials proposed, and r²SCAN+rVV10, optB88-vdW and RPBE are single points on those structures. optB88-vdW is close kin to rev-vdW-DF2, so their agreement shows little. RPBE has no dispersion, so it binds large fragments too weakly, to the slab and to each other. A star marks what is adsorbed. Energies are electronic, with no zero-point energy unless they say so. PET-MAD ran with D3 dispersion. The slab is Mo64, with its lowest 32 atoms held, in a cell of 1.12 nm² by 22.5 Å, with a dipole correction. Its k-mesh is 2×2 shifted for structures and 3×3 for energies, which are extrapolated from a Gaussian smearing of 0.2 eV. Each energy had a search for lower electronic states. rev-vdW-DF2's also tested for a magnet, and the other methods have spin only where it found one. In a bond or a structure the slab's atoms are marked (s) and the layer's (l), and z is from the slab's highest atom under the layer alone. Atoms count as bonded within 1.22 times the sum of their covalent radii plus 0.1 Å, and hollows of different stacking aren't told apart. Wavenumbers are with the slab held still, so by the reduced mass the stretch of a bond to one of its atoms is too low, by up to about half where that atom is much the lighter. The layer is held still too, so the stretch of a heavy atom's bond to one of its light atoms can be several times too low. The layer's copies are spectators, and whatever the equation names is added to them. Every structure has that same count, which stay whole on the slab but are arranged anew, and its energy is taken against the layer alone, as its own search arranged it, which needn't be the lowest way. What is added can squeeze the spectators into the rest of a small cell, which can cost more than on a wide face at this coverage. Only a metal atom that is added, bare or in a complex, may bond to spectators, and not if one of its ligands is their like. Any other bond to one counts as another species, and so as another step. Whether such a layer would form, or last at a process's temperature, isn't tested here.", "the_layer_alone_in_rev-vdW-DF2": {"copies_by_their_bonds": {"I to 3 Mo": 6}}, "known_errors": ["Against 9 binding energies of H, O and small molecules on Ru, Rh and Ir, derived from measurements, the mean absolute error was 0.33 eV (29% of the mean size) in rev-vdW-DF2, 0.49 (43%) in r²SCAN+rVV10, 0.33 (29%) in optB88-vdW and 0.29 (25%) in RPBE. In rev-vdW-DF2, all of them were too strong. RPBE's error is mostly that of NH₃ and two alkanes, which it binds too weakly or not at all. In rev-vdW-DF2, 7 differences between them of over 0.2 eV (0.61 on average) were 25% off, and 100% had the right sign. So rev-vdW-DF2 missed our pass mark (0.2 eV and 25%, with differences under 50% off and 85% right in sign). Trends between faces are barely tested. No measured case had a halogen, a precursor or a large ligand, or was on Mo or a compound.", "That check is of clean faces. Among spectators only two values were checked, water's binding among O on Ru and CO's barrier to burning among O on Rh (with 0.44 of a layer, against the measured 0.5), and the mean absolute error was 0.18 eV (20% of the mean size) in rev-vdW-DF2, 0.33 (37%) in r²SCAN+rVV10, 0.18 (21%) in optB88-vdW and 0.27 (30%) in RPBE. These are too few for a pass.", "A lower arrangement may exist. A fragment that is no step's reactant has seldom had such a start.", "Of 161 random states and tops on covered faces, a search twice as long from another seed found one lower by over 0.1 eV for 29 (18%), by 1.12 eV at most, and only a higher one for 25. It found one for 1 of the 2 that had none.", "In 14 random cases with no spin in the narrower cells, VASP's r²SCAN+rVV10 gave the saddles' heights over their two ends within 0.008 eV of this program's on average (1.0% of their mean size), and 0.04 eV at worst."], "search": "The learned potential PET-MAD relaxed 72 starts, and then 32 changes to the lowest. One more had DFT's state on the clean face, held while the spectators settled. Some were set aside, as it bonded to a spectator (20 starts); it broke up (3 starts). Another learned potential relaxed the lowest again. DFT relaxed 5 of the proposed structures.", "reaction": "2 CH4(g) + H2O(g) → CH2CH2OH* + 2.5 H2(g)", "its_energy_eV": {"covered": {"rev-vdW-DF2": 1.62, "r²SCAN+rVV10": 1.71, "optB88-vdW": 1.62, "RPBE": 3.21, "range": "1.59 eV, 78% of their mean size (0.09 eV without RPBE)", "signs": "agree"}, "clean": {"rev-vdW-DF2": 0.9, "r²SCAN+rVV10": 0.91, "optB88-vdW": 0.89, "RPBE": 2.19}}, "rise_from_the_clean_face_eV": {"rev-vdW-DF2": 0.73, "r²SCAN+rVV10": 0.8, "optB88-vdW": 0.73, "RPBE": 1.02, "range": "0.29 eV, 35% of their mean size (0.07 eV without RPBE)", "signs": "agree"}, "in_rev-vdW-DF2": {"bonded": "C to 2 Mo; H to 1 Mo; O to 1 Mo", "bonded_on_the_clean_face": "C to 2 Mo; H to 1 Mo; O to 2 Mo", "bonds_to_the_slab_Å": {"C1–Mo(s)": [2.34, 2.39], "H2–Mo(s)": [2.04], "O7–Mo(s)": [2.25]}, "own_bonds_Å": {"C1–H2": 1.14, "C1–H3": 1.1, "C1–C4": 1.52, "C4–H5": 1.1, "C4–H6": 1.1, "C4–O7": 1.47, "O7–H8": 0.98}, "bader_charge_e": -0.49, "bader_charges_e": {"C1": -0.38, "H2": -0.05, "H3": 0.02, "C4": 0.41, "H5": 0.02, "H6": 0.01, "O7": -1.09, "H8": 0.56}, "work_function_eV": {"the_layer_alone": 4.17, "with_it": 3.85}, "wavenumbers_cm-1": "98 131 198 246 273 300 367 500 574 842 884 980 1094 1146 1211 1239 1341 1381 1432 2511 2933 2947 2988 3560", "to_the_nearest_spectators_Å": ["H6–I(l) 2.97", "H2–I(l) 3.35", "C1–I(l) 3.39"], "structure_Å": "C1 0.00 0.00 1.98; H2 -0.06 1.14 1.93; H3 0.97 -0.13 2.49; C4 -1.12 -0.44 2.90; H5 -0.74 -1.15 3.66; H6 -1.60 0.40 3.42; O7 -2.18 -1.16 2.18; H8 -3.06 -0.86 2.47; Mo(s) -0.31 1.13 -0.10; Mo(s) 0.58 -1.33 0.15; Mo(s) -2.16 -1.37 -0.06; I(l) -3.06 2.74 2.31; I(l) 0.43 4.44 2.29; I(l) 0.65 -3.31 2.31"}, "run_times": ["a search for a fragment's layers with the learned potential PET-MAD (74 atoms): 528 s on 16 vCPUs (AMD EPYC).", "anneals by molecular dynamics, and relaxations with a learned potential, and not DFT (70 atoms): 91 s on one shared H100.", "relaxations with a learned potential, and not DFT, 2 runs (70 to 78 atoms): 1 s each on one shared H100.", "rev-vdW-DF2 relaxation of a slab in our DFT code, 9 runs (70 to 78 atoms): 46 to 291 s each on 16 vCPUs (AMD EPYC, Intel Xeon).", "rev-vdW-DF2 single point on a slab in our DFT code, with a search for lower electronic states, 4 runs (70 to 78 atoms): 26 to 538 s each on 16 vCPUs (AMD EPYC).", "a search for a fragment's poses with the learned potential PET-MAD (72 atoms): 413 s on 16 vCPUs (AMD EPYC).", "a search for a fragment's poses among spectators with the learned potential PET-MAD (78 atoms): 238 s on 16 vCPUs (AMD EPYC).", "a search for spectators' places around a held fragment with the learned potential PET-MAD (78 atoms): 167 s on 16 vCPUs (Intel Xeon).", "r²SCAN+rVV10 single point on a slab in our DFT code, with a search for lower electronic states, 2 runs (70 to 78 atoms): 202 to 207 s each on 16 vCPUs (AMD EPYC).", "optB88-vdW single point on a slab in our DFT code, with a search for lower electronic states, 2 runs (70 to 78 atoms): 42 to 61 s each on 16 vCPUs (AMD EPYC).", "RPBE single point on a slab in our DFT code, with a search for lower electronic states, 2 runs (70 to 78 atoms): 35 to 36 s each on 16 vCPUs (AMD EPYC).", "rev-vdW-DF2 force constants of an adsorbate by finite differences in our DFT code, 2 runs (78 atoms): 538 to 642 s each on 16 vCPUs (AMD EPYC, Intel Xeon)."]}